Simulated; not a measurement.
{"formula": "MnCo2InC", "space_group": "P4/mmm", "property": "magnetic moments under pressure", "method": {"name": "r²SCAN, from cells of slightly less and more volume with the shape and atoms relaxed, at 0 K", "program": "dft", "known_error": "In our tests of r²SCAN on three strongly magnetic metals, the net moment's fall with pressure was within 12% of the measured one in two of them, but three times too small in YFe₂, and in 29 crystals whose d ln m/d ln V was 1 or more, another meta-GGA found no magnetic order in half, and typically differed by a factor of two in the rest."}, "notes": ["The remaining notes are on the crystal's structure and ground state.", "r²SCAN puts the magnetic metals Cr, Fe and Co too low in energy beside many of their compounds, so one that has been made can seem unstable, most of all where that element is among its competing phases.", "r²SCAN can give a metal moments that are too large, or that the real one lacks, and can choose the wrong order."], "caution": "The crystal's structure or ground state is in some doubt; see the notes after the results.", "structure": {"cell": {"a": 3.916, "c": 3.938}, "sites": [["Mn", "1a", 0, 0, 0], ["Co", "2e", 0, 0.5, 0.5], ["In", "1c", 0.5, 0.5, 0], ["C", "1b", 0, 0, 0.5]], "relaxed_in": "r²SCAN", "starting_structure": "a calculated one from the Alexandria database"}, "values": {"log_moment_slope_with_log_volume": 1.45, "hydrostatic_bulk_modulus_GPa": 137}, "ground_state": {"method": "r²SCAN", "program": "dft", "energy_above_hull_meV_per_atom": 140, "magnetic_order": "antiferromagnetic"}, "notes_on_the_results": {"notes": ["With 2% less and more volume (steps of 0.02 in ln V), and the shape and atoms relaxed, in the same magnetic order, the pressure changes by +2.86 and −2.63 GPa, which is a bulk modulus of 137 GPa. Each 1% of volume changes a by 0.31% and c by 0.37%.", "The integral of the spin density's size, which is 1.28 μB per atom, changes by −3.02% when squeezed and by +2.80% when stretched, so d ln m/d ln V is 1.45.", "The remaining notes are on the crystal's structure and ground state.", "In its magnetic order, a distortion strains the crystal by up to 1.9%, which is averaged out in the structure that is given."]}, "run_times": {"this_property": ["r²SCAN relaxation in a fixed cell, 7 runs (10 atoms, 9×9×9 k-mesh, spin-polarised, 1 step): 16 to 36 s each on 16 vCPUs, summing to 3.0 min."]}}